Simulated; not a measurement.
{"formula": "VS2I2", "space_group": "P-1", "property": "Bader charges", "method": {"name": "r²SCAN+rVV10, with Bader's analysis of the density", "program": "our DFT code", "known_error": "In our tests on over 100 crystals, our DFT code's and VASP's mean charges of an element differed by 0.01 e in the median, and by about 0.3 e at most, in perchlorates, where our DFT code's match a calculation with all the electrons."}, "notes": ["A Bader charge is not an oxidation state: in a salt it's usually smaller, and in an alloy it also counts how the atoms share the space.", "Our own script averages the atoms' charges, and gives any maximum of the density on a bond between two like atoms of a non-metal or metalloid to those atoms.", "The values leave out spin–orbit coupling.", "The remaining notes are on the crystal's structure and ground state.", "Without a U, the gap in r²SCAN+rVV10 of a compound with moments on an open d shell can be several times too narrow.", "r²SCAN+rVV10 can choose the wrong magnetic order, or give one to a crystal that really has none."], "values": {"mean_charges_e": {"V": 1.44, "S": -0.33, "I": -0.39}, "mean_basin_volumes_Å3": {"V": 9.8, "S": 23.5, "I": 40.3}}, "structure": {"cell": {"a": 6.79, "b": 6.773, "c": 7.802, "alpha": 116.99, "beta": 87.25, "gamma": 117.97}, "sites": [["V", "2i", 0.1256, 0.3724, 0.4991], ["S", "2i", 0.0519, 0.6606, 0.7806], ["S", "2i", 0.2222, 0.6794, 0.3909], ["I", "2i", 0.181, 0.179, 0.7393], ["I", "2i", 0.4178, 0.2267, 0.2617]], "relaxed_in": "r²SCAN+rVV10", "starting_structure": "a calculated one, made by putting other elements into a structure from the Materials Project or the Crystallography Open Database and relaxing it with the learned potential PET-OMat"}, "ground_state": {"method": "r²SCAN+rVV10", "program": "our DFT code", "energy_above_hull_meV_per_atom": 44, "magnetic_order": "antiferromagnetic"}, "run_times": {"this_property": ["Our DFT code, r²SCAN+rVV10 single point with Bader charges (10 atoms, 168 k-points, spin-polarised): 1.9 min on 16 vCPUs (Intel Xeon)."]}}